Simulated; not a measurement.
{"formula": "SbCl4F", "space_group": "I-4", "property": "effective masses", "method": {"name": "r²SCAN+rVV10 without spin–orbit coupling or phonons, as the bare bands' conductivity masses, averaged over each edge's carriers at 300 K", "program": "The DFT code and BoltzTraP2 26.3.1"}, "notes": ["A carrier's mass is the harmonic mean over directions.", "The distance to the next band is the least at one k-point, among the states within 0.1 eV of the edge.", "A density-of-states mass gives the effective density of states at 300 K, and can lie under the conductivity mass where a band isn't parabolic.", "Coordinates of k are in the reciprocal axes of the conventional cell."], "caution": "Some of these results are doubtful; see the notes after them.", "values": {"electron_mass_mₑ": 0.68, "electron_masses_by_direction_mₑ": {"in the ab plane": 1.0, "along c": 0.4}, "electron_density_of_states_mass_mₑ": 0.7, "effective_density_of_conduction_states_at_300_K_per_cm3": 1.5e+19, "conduction_bottom_at": "Γ", "distance_to_the_next_conduction_band_eV": 0.92, "hole_mass_mₑ": 29, "hole_masses_by_direction_mₑ": {"in the ab plane": 28, "along c": 31}, "hole_density_of_states_mass_mₑ": 20, "effective_density_of_valence_states_at_300_K_per_cm3": 2.3e+21, "valence_top_at": "near k = (0.25, 0.08, 0.44)", "distance_to_the_next_valence_band_eV": 0.0}, "structure": {"cell": {"a": 12.776, "c": 7.778}, "sites": [["Sb", "8g", 0.0485, 0.2245, 0.0314], ["Cl", "8g", 0.0419, 0.1696, 0.3155], ["Cl", "8g", 0.0373, 0.2303, 0.7349], ["Cl", "8g", 0.0581, 0.6313, 0.0713], ["Cl", "8g", 0.2002, 0.7122, 0.4529], ["F", "8g", 0.0798, 0.8775, 0.01]], "relaxed_in": "r²SCAN+rVV10", "starting_structure": "a calculated one from the Materials Project"}, "ground_state": {"method": "r²SCAN+rVV10", "program": "dft", "energy_above_hull_meV_per_atom": 0, "magnetic_order": "none"}, "notes_on_the_results": {"notes": ["The remaining notes are on the crystal's structure and ground state.", "In our tests on crystals of molecules, so narrow a gap in r²SCAN+rVV10 was typically 25 to 40% narrower than HSE06's, which may itself be too narrow."], "on_the_method": {"known_error": "We have no test on crystals of molecules or on bands as narrow as its holes', whose masses depend strongly on the functional, and whose real carriers often hop as small polarons."}}, "run_times": {"this_property": ["r²SCAN+rVV10 single point with band energies, 5 runs (24 atoms, 3×3×3 k-mesh): from 11 s (bands at 18 k-points) to 67 s (bands at 157 k-points) on 16 vCPUs, summing to 4.3 min.", "r²SCAN+rVV10 single point with band energies (24 atoms, 3×3×3 k-mesh, bands at 1 k-point): 22 s on 4 vCPUs (AMD EPYC).", "BoltzTraP2, band interpolation and Boltzmann transport (24 atoms, 15 bands, 266 irreducible k-points): 4 s on 4 vCPUs (Intel Xeon).", "Together these used 70 vCPU-minutes."]}}